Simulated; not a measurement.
{"formula": "Rb2RuBr4F2", "space_group": "C2/m", "property": "magnetic ground state among collinear orders", "method": {"name": "r²SCAN+rVV10", "program": "dft", "known_error": "On insulators without a U in our tests, it told rightly whether a magnet has a net moment or is an antiferromagnet in 124 of 135, missed measured ordered moments by 0.4 μB on average, and gave an order to 9 of 22 that really have none. Its competing phases and elements may have used any of our builds. Put on one zero, their energies agreed within 0.13 meV per atom in nine of ten, but about one magnetic run in fifty ended in another state."}, "notes": ["The moments are spins alone, and a site's is that within a sphere whose radius is about 0.4 of its atom's shortest bond. That holds only a third to three quarters of a 4d or 5d ion's spin.", "Without a U, the gap in r²SCAN+rVV10 of a compound with moments on an open d shell can be several times too narrow."], "caution": "Some of these results are doubtful; see the notes after them.", "structure": {"cell": {"a": 11.826, "b": 7.335, "c": 7.286, "beta": 128.03}, "sites": [["Rb", "4i", 0.2506, 0, 0.6971], ["Ru", "2a", 0, 0, 0], ["Br", "8j", 0.034, 0.2411, 0.794], ["F", "4i", 0.1991, 0, 0.2515]], "relaxed_in": "r²SCAN+rVV10", "starting_structure": "a calculated one from the Alexandria database"}, "values": {"magnetic_order": "antiferromagnetic", "kind_of_order_is_decided_in_this_method": true, "net_moment_μB_per_formula_unit": 0.0, "site_moments_μB": {"Ru": [1.16, -1.16], "F": [0.13, -0.13]}, "list_of_orders": [{"order": "the ground state's order (spins opposed in all of the Ru–Ru pairs at 6.96 Å, none at 7.29 Å and none at 7.34 Å)", "energy_meV_per_magnetic_atom": -2.4}, {"order": "spins opposed in half of the Ru–Ru pairs at 6.96 Å, all at 7.29 Å and none at 7.34 Å", "energy_meV_per_magnetic_atom": -1.7}, {"order": "spins opposed in half of the Ru–Ru pairs at 6.96 Å, none at 7.29 Å and all at 7.34 Å", "energy_meV_per_magnetic_atom": -1.5}, {"order": "spins opposed in half of the Ru–Ru pairs at 6.96 Å, all at 7.29 Å and all at 7.34 Å", "energy_meV_per_magnetic_atom": -1.3}, {"order": "parallel spins", "energy_meV_per_magnetic_atom": 0}]}, "ground_state": {"method": "r²SCAN+rVV10", "program": "dft", "energy_above_hull_meV_per_atom": 20}, "notes_on_the_results": {"notes": ["By their coarse meshes of k-points, the list's energies can be several meV off.", "Spins are opposed in all of the Ru–Ru pairs at 6.96 Å and in none at 7.29 Å. The spins form alternating (100) layers, 4.7 Å apart. With its spins parallel, the net moment is 2.00 μB per formula unit, which counts the spin outside the spheres too.", "This is the lowest state found from 11 collinear starts. The list's distances and energies, per Ru, are from rougher runs with fewer k-points, on the structure relaxed from parallel spins. With the full k-points, and relaxed only where that promised a gain, this state lies 2.4 meV per Ru below parallel spins. Relaxing this order promised next to no gain, so its structure is the one to which the parallel start relaxed. The list leaves out the state without moments, which lies at +965.", "The ground state leaves out spin–orbit coupling, which is strong on Ru, and can change or remove the moments, and with them the order and any gap."]}}